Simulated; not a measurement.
{"formula": "Ni3Co2Sb(PO4)6", "space_group": "P1", "property": "band gap", "method": {"name": "HSE06, without phonons or spin–orbit coupling", "program": "dft", "known_error": "In our tests on 44 magnetic insulators of 3d metals, HSE06 missed the measured gap, mostly an edge of absorption, by 0.7 eV on average, and was usually too wide."}, "notes": ["The least direct gap is taken within one spin.", "HSE06 can hold up moments and open a false gap in a compound that is really a metal, as many with one d electron or a mixed valence are.", "HSE06 with spin–orbit coupling isn't set up here for magnets.", "Spin–orbit coupling, which is left out, may change this gap.", "Coordinates of k are in the reciprocal axes of the conventional cell.", "The remaining notes are on the crystal's structure and ground state.", "r²SCAN+U can choose the wrong magnetic order, or give one to a crystal that really has none.", "With a U, an order of the d orbitals can distort a crystal far more than it really does."], "caution": "The crystal's structure or ground state is in some doubt; see the notes after the results.", "structure": {"cell": {"a": 8.395, "b": 8.463, "c": 8.467, "alpha": 60.43, "beta": 60.68, "gamma": 60.79}, "sites": [["Ni", "1a", 0, 0, 0], ["Ni", "1a", 0.2198, 0.2274, 0.2099], ["Ni", "1a", 0.4996, 0.5034, 0.5009], ["Co", "1a", 0.3561, 0.3622, 0.3597], ["Co", "1a", 0.8672, 0.8632, 0.8597], ["Sb", "1a", 0.716, 0.7246, 0.71], ["P", "1a", 0.1152, 0.406, 0.8079], ["P", "1a", 0.3124, 0.9097, 0.6015], ["P", "1a", 0.398, 0.818, 0.1099], ["P", "1a", 0.6064, 0.3126, 0.9049], ["P", "1a", 0.8091, 0.1195, 0.3907], ["P", "1a", 0.9044, 0.608, 0.3135], ["O", "1a", 0.05, 0.2466, 0.8595], ["O", "1a", 0.1101, 0.466, 0.2854], ["O", "1a", 0.1249, 0.899, 0.7745], ["O", "1a", 0.1844, 0.3881, 0.9542], ["O", "1a", 0.2419, 0.8355, 0.055], ["O", "1a", 0.2615, 0.4381, 0.6039], ["O", "1a", 0.2852, 0.1132, 0.4562], ["O", "1a", 0.3613, 0.9807, 0.1605], ["O", "1a", 0.3772, 0.7595, 0.5178], ["O", "1a", 0.4322, 0.6155, 0.2614], ["O", "1a", 0.4634, 0.2927, 0.1071], ["O", "1a", 0.4704, 0.8793, 0.6712], ["O", "1a", 0.5122, 0.3577, 0.765], ["O", "1a", 0.6009, 0.8073, 0.9374], ["O", "1a", 0.605, 0.2678, 0.4275], ["O", "1a", 0.6746, 0.4795, 0.8485], ["O", "1a", 0.7619, 0.5055, 0.3903], ["O", "1a", 0.7791, 0.129, 0.8912], ["O", "1a", 0.8073, 0.9486, 0.5935], ["O", "1a", 0.8343, 0.0532, 0.2424], ["O", "1a", 0.8708, 0.6823, 0.4671], ["O", "1a", 0.8863, 0.7756, 0.1273], ["O", "1a", 0.9407, 0.6055, 0.8017], ["O", "1a", 0.9679, 0.1858, 0.344]], "relaxed_in": "r²SCAN+U (U = 2.4 eV on Ni and 2.3 eV on Co)", "starting_structure": "a calculated one from the Materials Project"}, "values": {"band_gap_eV": 0.38, "gap_type": "indirect", "valence_top_at": "zone-boundary point k = (0, 0.5, 0)", "conduction_bottom_at": "zone-boundary point k = (0.5, 0, 0)", "least_direct_gap_eV": 0.44, "least_direct_gap_at": "zone-boundary point k = (0.5, 0, 0)", "band_gap_with_spin_orbit_eV": null, "sizes_of_the_largest_moments_within_atomic_spheres_μB": {"Co": 2.66, "Ni": 1.88, "O": 0.3}}, "ground_state": {"method": "r²SCAN+U", "program": "dft", "energy_above_hull_meV_per_atom": 110, "band_gap_eV": 0.0, "band_gap_with_spin_orbit_eV": 0.0, "magnetic_order": "ferrimagnetic", "kind_of_order_is_decided_in_this_method": false}, "notes_on_the_results": {"notes": ["Both edges belong to the minority spin.", "The remaining notes are on the crystal's structure and ground state.", "The crystal's relaxation began in space group R3 with 36 atoms in the primitive cell, and didn't keep that symmetry.", "The magnetic order is undecided, since the lowest states are too close to rank with confidence.", "The crystal comes out as a metal with its U, which suits insulators: a U favours moments, and an order of charges or orbitals that would open a gap can be missed."]}, "run_times": {"this_property": ["HSE06 single point with band energies, 3 runs (36 atoms, 3×3×3 k-mesh, spin-polarised): from 4.2 min (bands at 7 k-points) to 5.5 min (bands at 11 k-points) on 32 vCPUs (Intel Xeon), summing to 15 min.", "PBEsol+U single point, 2 runs (36 atoms, 8 k-points, spin-polarised): 27 to 39 s each on 4 vCPUs (AMD EPYC).", "PBEsol+U search for the lowest filling of the orbitals (36 atoms, 8 k-points, spin-polarised, light settings): 7.8 min on 4 vCPUs (AMD EPYC).", "Together these used 8.5 vCPU-hours."]}}